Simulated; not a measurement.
{"formula": "CdIn2SiAs4", "space_group": "I-42m", "property": "large polarons", "method": {"name": "r²SCAN+rVV10, by Fröhlich's model and Feynman's solution of it, from the band masses, the Born charges and the vibrations at Γ, with the response to a field in r²SCAN", "program": "dft", "known_error": "In our tests on six simple semiconductors and halides, the electrons' coupling lay within 20% of the value that follows from measurements in five (listed by Devreese, arXiv:cond-mat/0004497) and was half of it in CuCl (whose measured phonon we took from memory), and holes, edges of d or f bands and compounds of Pb, Bi or Po weren't tested."}, "notes": ["Spin–orbit coupling is left out. Where an edge is made of the levels of In or As, other than s levels, it can change that carrier's mass severalfold, and the other values change with the mass.", "Masses are in electron masses, at the polar phonons' energy from each band edge, and α is the Fröhlich coupling. The model leaves out short-range forces, which can trap a carrier whatever its α."], "caution": "Some of these results are doubtful; see the notes after them.", "values": {"electron_frohlich_coupling": 0.082, "electron_polaron_binding_meV": 2.2, "electron_polaron_mass_m_e": 0.051, "hole_frohlich_coupling": 0.248, "hole_polaron_binding_meV": 6.7, "hole_polaron_mass_m_e": 0.41, "mean_longitudinal_polar_phonon_meV": 27}, "structure": {"cell": {"a": 5.989, "c": 11.532}, "sites": [["Cd", "2a", 0, 0, 0], ["In", "4d", 0, 0.5, 0.25], ["Si", "2b", 0, 0, 0.5], ["As", "8i", 0.2292, 0.2292, 0.3838]], "relaxed_in": "r²SCAN+rVV10", "starting_structure": "a calculated one from the Alexandria database"}, "ground_state": {"method": "r²SCAN+rVV10", "program": "dft", "energy_above_hull_meV_per_atom": 4, "magnetic_order": "none"}, "notes_on_the_results": {"notes": ["ε∞ is 11.92 and ε₀ is 14.8, and 1/ε∞ − 1/ε₀, as a mean over directions, is 0.0162. The longitudinal polar modes that screen most lie between 20 and 48 meV.", "Electrons, at Γ: the conductivity mass is 0.050, and α uses ⟨√m⟩² = 0.049. Summed over the polar modes, α is 0.08, and with a mean phonon of 27 meV the length √(ħ/2mω) is 54.0 Å. The polaron is bound by 2.2 meV, and its mass is 0.051.", "Holes, at Γ: the conductivity mass is 0.39, and α uses ⟨√m⟩² = 0.43. Summed over the polar modes, α is 0.25, and with a mean phonon of 27 meV the length √(ħ/2mω) is 18.3 Å. The polaron is bound by 6.7 meV, and its mass is 0.41. By direction and band, the masses run from about 0.050 to 1.1 or more, so one mass stands for them only roughly.", "Each band within 0.12 eV of an edge is calculated out to 0.4 Å⁻¹ from it, and interpolated smoothly between the calculated directions. The conductivity mass is from the carriers' mean squared speed in those bands, by Boltzmann's weights. Their kT is set to two fifths of the phonons' energy, so that a parabolic band's current would be carried at that energy.", "For the coupling and the range of masses, a band is taken as a parabola in each direction, which understates α and the polaron's mass where it flattens further out. Where it doesn't reach the phonons' energy, the parabola is fitted where it comes nearest to that, and is rough. In the coupling, a split-off band counts by its Boltzmann factor at 300 K, or is left out if it's over 0.04 eV away and flat in some direction. A polaron's mass is the conductivity mass times the factor that Feynman's whole solution gives for the ellipsoid that best fits its band.", "With so narrow a calculated gap, ε∞ and a light band's mass can be far off, and the polarons' values with them.", "The remaining notes are on the crystal's structure and ground state.", "At its size, the gap in r²SCAN+rVV10 is typically 20 to 40% too narrow, by our tests, and can be under half the real one."]}, "run_times": {"this_property": ["r²SCAN+rVV10 finite-difference Γ-point phonons with their ground state (8 atoms, 200 k-points): 2.2 min on 16 vCPUs (AMD EPYC).", "r²SCAN DFPT permittivity and Born charges with their ground state (8 atoms, 200 k-points, 5,280-point k-mesh for the field's response in a reduced basis): 63 min on 32 vCPUs (Intel Xeon).", "r²SCAN+rVV10 single point with band energies, 2 runs (8 atoms, 147 k-points): 22 s (bands at 49 k-points) and 2.0 min (bands at 169 k-points) on 4 vCPUs.", "Together these used 35 vCPU-hours."]}}